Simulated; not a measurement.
{"formula": "Zr3Ir6Si5", "space_group": "Pmmn", "property": "relaxed structure and formation energy", "method": {"name": "r²SCAN", "program": "our DFT code", "known_error": "On alloys and other crystals with few anions or none in our tests, it missed measured formation enthalpies by 0.05 eV per atom and volumes by 1.5% on average. Its competing phases and elements may have used any of our builds. Put on one zero, their energies agreed within 0.13 meV per atom in nine of ten, but about one magnetic run in fifty ended in another state."}, "notes": ["A learned potential took the relaxation's first steps, and DFT finished it. No distortion of lower symmetry was looked for, except any that an order of spins or orbitals brings, so the crystal may be unstable against one.", "The values with spin–orbit coupling rest on a further run, with no atom moved. All the others leave it out. In our tests on six compounds, our DFT code and VASP differed by 0.01 eV per atom on average in the coupling's effect on the formation energy.", "The hull is built from a list of measured and predicted phases of these elements, in the same method. Most of those were relaxed by a learned potential and then loosely by DFT, which in a few left the potential's cell as it was.", "In our tests the cohesive energies of 22 transition metals missed by 0.4 eV per atom on average, and a compound carries its elements' errors in proportion.", "The states at the Fermi level are averaged over about 0.1 eV.", "A label such as Zr1 counts that element's sites, in the structure's order.", "The formation energy is relative to ω-Zr (lower in r²SCAN than its usual form), fcc Ir and diamond Si.", "Our list of phases has no other structure of this formula, so none was compared."], "values": {"formation_energy_eV_per_atom": -1.006, "energy_above_hull_meV_per_atom": 42, "cohesive_energy_eV_per_atom": 6.95, "band_gap_eV": 0.0, "states_at_fermi_level_per_eV_per_atom": 0.42, "unenhanced_sommerfeld_coefficient_mJ_per_K2_per_mol_of_atoms": 1.0, "density_g_per_cm3": 11.84, "volume_Å3_per_atom": 15.7, "magnetic_order": "none", "formation_energy_with_spin_orbit_eV_per_atom": -0.991, "band_gap_with_spin_orbit_eV": 0.0, "states_at_fermi_level_with_spin_orbit_per_eV_per_atom": 0.43, "dimensions_of_bonding": 3, "is_polar": false, "nearest_neighbours_Å": {"Ir–Si": 2.33, "Zr–Si": 2.82, "Zr–Ir": 2.84}, "neighbours": {"Zr1": "6 Si (2 at 2.82 and 4 at 3.00 Å) and 10 Ir at 2.98 to 3.39 Å", "Zr2": "8 Ir at 2.84 to 3.26 Å and 6 Si (4 at 2.95 and 2 at 2.97 Å)", "Ir1": "4 Si at 2.42 Å, 2 Ir at 2.68 Å and 4 Zr (2 at 2.84 and 2 at 3.21 Å)", "Ir2 and Ir3": "4 Si at 2.40 to 2.46 Å, 4 Ir at 2.82 Å and 4 Zr at 2.98 to 3.11 Å [distorted cuboctahedron]", "Ir4": "4 Si (2 at 2.33 and 2 at 2.49 Å), 3 Ir (1 at 2.68 and 2 at 2.92 Å) and 5 Zr (2 at 2.96, 1 at 3.26 and 2 at 3.39 Å)", "Si1": "4 Ir (2 at 2.40 and 2 at 2.43 Å) and 4 Zr at 2.97 Å", "Si2": "5 Ir (1 at 2.33, 2 at 2.42 and 2 at 2.49 Å), 1 Si at 2.77 Å and 3 Zr (1 at 2.82 and 2 at 2.95 Å)", "Si3": "5 Ir at 2.33 to 2.46 Å and 4 Zr (2 at 2.95 and 2 at 3.00 Å)"}, "shortest_distances_of_other_pairs_Å": {"Zr–Zr": 3.93}, "lowest_mixture_of_other_formulas": [{"formula": "Zr4Ir7Si6", "space_group": "Im-3m", "share_of_atoms": 0.809, "formation_energy_eV_per_atom": -1.078, "structure_is_from": "Alexandria"}, {"formula": "Zr4Ir13Si9", "space_group": "Pmmn", "share_of_atoms": 0.155, "formation_energy_eV_per_atom": -0.964, "structure_is_by_analogy": true}, {"formula": "IrSi", "space_group": "Pnma", "share_of_atoms": 0.036, "formation_energy_eV_per_atom": -0.731, "structure_is_from": "the Materials Project"}], "energy_above_that_mixture_meV_per_atom": 42}, "structure": {"origin_choice": 2, "cell": {"a": 3.957, "b": 12.053, "c": 9.217}, "sites": [["Zr", "2a", 0.25, 0.25, 0.242], ["Zr", "4e", 0.25, 0.5868, 0.2536], ["Ir", "2b", 0.25, 0.75, 0.0318], ["Ir", "2b", 0.25, 0.75, 0.5156], ["Ir", "4e", 0.25, 0.0833, 0.4941], ["Ir", "4e", 0.25, 0.5501, 0.9035], ["Si", "2a", 0.25, 0.25, 0.6368], ["Si", "4e", 0.25, 0.1352, 0.9756], ["Si", "4e", 0.25, 0.5801, 0.654]], "relaxed_in": "r²SCAN", "before_relaxation": {"source": "a calculated one from the Alexandria database", "space_group": "Pmmn", "origin_choice": 2, "cell": {"a": 3.954, "b": 12.211, "c": 9.217}, "sites": [["Zr", "2a", 0.25, 0.25, 0.2399], ["Zr", "4e", 0.25, 0.5851, 0.2559], ["Ir", "2b", 0.25, 0.75, 0.0247], ["Ir", "2b", 0.25, 0.75, 0.5099], ["Ir", "4e", 0.25, 0.0837, 0.494], ["Ir", "4e", 0.25, 0.5519, 0.9046], ["Si", "2a", 0.25, 0.25, 0.6474], ["Si", "4e", 0.25, 0.1358, 0.9655], ["Si", "4e", 0.25, 0.5812, 0.6538]]}}, "notes_on_the_results": {"notes": ["No lower state came from starting with parallel or opposed spins."]}, "run_times": {"relaxation_and_ground_state": ["The learned potential PET-MAD, first guess at the structure, which DFT may not use (28 atoms): 12 s on 4 vCPUs (AMD EPYC).", "Our DFT code, r²SCAN single point (28 atoms, 24 k-points, spin-polarised): 61 s on 4 vCPUs (Intel Xeon).", "Our DFT code, r²SCAN single point, 12 runs: from 8 s (28 atoms, 84 k-points, light settings) to 1.8 min (56 atoms, 48 k-points, spin-polarised, light settings) on 16 vCPUs (Intel Xeon), summing to 7.2 min.", "Our DFT code, r²SCAN relaxation (28 atoms, 84 k-points, 11 steps): 49 s on 16 vCPUs (Intel Xeon).", "Our DFT code, r²SCAN single point with band energies (28 atoms, 120 k-points, bands at 117 k-points): 49 s on 16 vCPUs (Intel Xeon).", "Our DFT code, r²SCAN single point with density of states (28 atoms, 48 k-points, 384-point k-mesh for the density of states): 20 s on 16 vCPUs (Intel Xeon).", "Our DFT code, r²SCAN+SOC single point with density of states (28 atoms, 48 k-points, 384-point k-mesh for the density of states): 2.2 min on 16 vCPUs (Intel Xeon).", "Together these used 3.1 vCPU-hours."]}}